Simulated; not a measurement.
{"formula": "Ca2CuScO3Se", "space_group": "P4/nmm", "property": "effective masses", "method": {"name": "r²SCAN without spin–orbit coupling or phonons, as the bare bands' conductivity masses, averaged over each edge's carriers at 300 K", "program": "The DFT code and BoltzTraP2 26.3.1", "known_error": "In our tests against HSE06 with spin–orbit coupling, r²SCAN's mean masses were 8% off for the electrons of 12 semiconductors and 13% off for the holes of nine, which were mostly too light."}, "notes": ["A carrier's mass is the harmonic mean over directions.", "The distance to the next band is the least at one k-point, among the states within 0.1 eV of the edge.", "Values are capped at 50 mₑ. A heavier mass is only rough, and the interpolation's noise can make it far too light.", "The remaining notes are on the crystal's structure and ground state.", "r²SCAN puts Cu's and Ag's filled d levels too high, so such a compound's gap is typically 0.8 to 1.5 eV too narrow, and can close."], "structure": {"origin_choice": 2, "cell": {"a": 3.996, "c": 15.088}, "sites": [["Ca", "2c", 0.25, 0.25, 0.1944], ["Ca", "2c", 0.25, 0.25, 0.4166], ["Cu", "2a", 0.75, 0.25, 0], ["Sc", "2c", 0.25, 0.25, 0.6918], ["O", "2c", 0.25, 0.25, 0.5609], ["O", "4f", 0.75, 0.25, 0.2868], ["Se", "2c", 0.25, 0.25, 0.9002]], "relaxed_in": "r²SCAN", "starting_structure": "a calculated one from the Open Quantum Materials Database"}, "values": {"electron_mass_mₑ": 0.37, "electron_masses_by_direction_mₑ": {"in the ab plane": 0.32, "along c": 0.49}, "electron_density_of_states_mass_mₑ": 0.36, "effective_density_of_conduction_states_at_300_K_per_cm3": 5.4e+18, "conduction_bottom_at": "Γ", "distance_to_the_next_conduction_band_eV": 0.5, "hole_mass_mₑ": 1.3, "hole_masses_by_direction_mₑ": {"in the ab plane": 0.84, "along c": "over 50"}, "hole_density_of_states_mass_mₑ": 3.8, "effective_density_of_valence_states_at_300_K_per_cm3": 1.8e+20, "valence_top_at": "Γ", "distance_to_the_next_valence_band_eV": 0.0}, "ground_state": {"method": "r²SCAN", "program": "dft", "energy_above_hull_meV_per_atom": 87, "magnetic_order": "none"}, "notes_on_the_results": {"notes": ["Holes, whose edge lies at Γ: 0.84 mₑ in the ab plane and over 3800 along c, with a harmonic mean of 1.25. Their density-of-states mass, with all bands and valleys, is 3.76 mₑ. Two bands meet at the edge, to within 5 meV."]}, "run_times": {"this_property": ["r²SCAN single point with band energies, 2 runs (16 atoms, 36 k-points): 8 s (bands at 1 k-point) and 15 s (bands at 40 k-points) on 4 vCPUs (AMD EPYC).", "r²SCAN single point with band energies, 5 runs (16 atoms, 36 k-points): from 12 s (bands at 86 k-points) to 35 s (bands at 320 k-points) on 16 vCPUs (AMD EPYC), summing to 2.1 min.", "BoltzTraP2, band interpolation and Boltzmann transport (16 atoms, 3 bands, 453 irreducible k-points): 15 s on 4 vCPUs (AMD EPYC).", "Together these used 36 vCPU-minutes."]}}